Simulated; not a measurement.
{"formula": "RbNaGa2Br8", "space_group": "R-3", "property": "band gap", "method": {"name": "HSE06, without phonons or spin–orbit coupling, but for the values that name the coupling", "program": "dft"}, "notes": ["The change that spin–orbit coupling makes to the gap is from HSE06 made self-consistent with it."], "structure": {"cell": {"a": 6.75, "c": 28.738}, "sites": [["Rb", "3a", 0, 0, 0], ["Na", "3b", 0, 0, 0.5], ["Ga", "6c", 0, 0, 0.2521], ["Br", "6c", 0, 0, 0.3332], ["Br", "18f", 0.0084, 0.3593, 0.56]], "relaxed_in": "r²SCAN+rVV10", "starting_structure": "a calculated one from the Alexandria database"}, "values": {"band_gap_eV": 4.79, "gap_type": "direct", "valence_top_at": "Γ", "conduction_bottom_at": "Γ", "least_direct_gap_eV": 4.79, "band_gap_with_spin_orbit_eV": 4.63, "least_direct_gap_with_spin_orbit_eV": 4.63}, "ground_state": {"method": "r²SCAN+rVV10", "program": "dft", "energy_above_hull_meV_per_atom": 0, "band_gap_eV": 4.08, "magnetic_order": "none"}, "notes_on_the_results": {"on_the_method": {"known_error": "In our tests on ten ionic halides to which it gave 4 to 6 eV, HSE06 was 1.1 to 2.6 eV narrower than the measured band gap."}}, "run_times": {"this_property": ["HSE06 single point with band energies (12 atoms, 16 k-points, bands at 5 k-points): 30 s on 16 vCPUs (Intel Xeon).", "r²SCAN+SOC single point with band energies (12 atoms, 25 k-points, with a search for the band edges over many further k-points): 11 s on 16 vCPUs (Intel Xeon).", "HSE06+SOC single point (12 atoms, 16 k-points): 31 s on 16 vCPUs (AMD EPYC).", "r²SCAN single point, 2 runs (12 atoms): 10 s (32 k-points) and 19 s (108 k-points) on 4 vCPUs (Intel Xeon).", "r²SCAN single point with band energies (12 atoms, 32 k-points, bands at 50 k-points): 13 s on 16 vCPUs (Intel Xeon).", "r²SCAN single point with band energies (12 atoms, 32 k-points, bands at 3 k-points): 9 s on 4 vCPUs (Intel Xeon).", "Together these used 25 vCPU-minutes."]}}